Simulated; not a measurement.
{"material": "C2/m TaSb₂(10-1) on P6₃/mmc Ta₃AlC₂(0001)", "family": "joints between two conductors", "design": {"substrate": "Ta3AlC2", "film": "TaSb2", "fit": 1}, "method": "One abrupt interface between two stoichiometric slabs in vacuum, at 0 K, with the film strained to the substrate. Indices are on the axes of each space group's standard setting. Each crystal was relaxed beforehand in r²SCAN+rVV10 in VASP. The learned potential PET-MAD ranked its faces and endings, and with D3 chose the arrangement, and but for magnetic metals and some other magnets set the film's thinning and inner displacements and each slab's far face, which DFT holds as they are. r²SCAN+rVV10 in our DFT code (PAW, 480 eV, dipole correction) relaxed up to 6 Å on each side of the interface, and the same atoms of each slab alone, for up to three pairs of endings. The values are those of the pair with the highest work of separation less the cost of its two cuts, which is the potential's less what the bare slabs gain in DFT.", "check_against_measurements": {"summary": "The works were compared with published values for 30 pairs. The 6 pairs of solid elements, whose values rest on estimated surface energies, were 0.27 J/m² off (root mean square), but the 24 of a metal on a carbide, nitride or boride, mostly measured as liquid drops and then raised by 28% (the median by which the solid metals' calculated surface energies exceed their liquids' measured surface tensions), were 1.3 J/m² too high on average, and their differences hardly beat predicting none (1.15 against 1.26 J/m²). The work functions of 41 faces, nearly all of elements, were 0.31 eV off, and 0.11 eV too low on average. Works between other compounds, and the distance, are unchecked. About a fifth of the library was added after this comparison: most of its magnets, ordered alloys and semimetals, every crystal of over 24 atoms, and those with Pr, Nd or a noble gas.", "properties": {"work of separation": {"bar": "missed, with an error in a change of 1.18 J/m², against a bar of 0.45 and 1.44 for predicting no change", "least_change_taken_as_resolved": "1.45 J/m²"}, "contact potential": {"bar": "missed, with an error in a change of 0.41 eV, against a bar of 0.30 and 0.82 for predicting no change", "least_change_taken_as_resolved": "0.45 eV"}}}, "warnings": ["Nothing tests how far the two crystals would react in time, or whether this interface could be grown. Other faces, endings or oxygen contents can give very different values."], "caution": "Some of these results are doubtful; see the notes after them.", "substrate": {"formula": "Ta3AlC2", "space_group": "P6_3/mmc", "lattice_lengths_A": [3.081, 3.081, 19.154], "face": "(0001)", "cells_in_the_ending": 1, "outer_planes_before_relaxing": "Ta, C at 1.3 Å, Ta at 2.6 Å", "on_the_relaxed_bare_face": "each element's outermost atom lies at a depth of 0.0 Å for Ta, 1.2 Å for C and 7.3 Å for Al", "bare_work_function_eV": 5.09}, "film": {"formula": "TaSb2", "space_group": "C2/m", "lattice_lengths_A": [10.245, 3.672, 8.328], "face": "(10-1)", "cells_in_the_ending": 1, "outer_planes_before_relaxing": "Sb, Sb at 0.7 Å, Ta at 1.3 Å, Ta at 1.9 Å", "on_the_relaxed_bare_face": "each element's outermost atom lies at a depth of 0.0 Å for Sb and 1.4 Å for Ta", "note": "The lattice lengths are the unstrained crystal's, and the bare levels the strained film's.", "bare_work_function_eV": 4.89}, "fit": "3 cells of TaSb₂(10-1) on 12 of Ta₃AlC₂(0001), with [101] along [1-210], in 98.7 Å² and 198 atoms; the film is strained by −1.3% and −3.1% in the plane and +1.6% along its normal", "values": {"work_of_separation_J_per_m2": 2.68, "shortest_distance_across_A": 2.69, "contact_potential_eV": -0.2}, "standard_errors": {}, "definitions": {"work_of_separation_J_per_m2": "The energy to part the interface into two relaxed slabs, with the film still strained.", "shortest_distance_across_A": "The shortest distance between an atom of the substrate and one of the film.", "contact_potential_eV": "The film's work function less the substrate's, on the bare faces that join."}, "search": ["the learned potential PET-MAD, with D3's dispersion, relaxed 32 placings of 2 pairs of endings, and has a work of separation of 2.87 J/m² for this one", "Ta₃AlC₂ ends, before relaxing and in one cell of its face, in Ta, C at 1.3 Å, Ta at 2.6 Å", "TaSb₂ ends, before relaxing and in one cell of its face, in Sb, Sb at 0.7 Å, Ta at 1.3 Å, Ta at 1.9 Å"], "other_endings": ["in the same DFT with Ta₃AlC₂ ending in Al, Ta at 2.2 Å, which ranks 1.12 J/m² behind: contact potential +0.69 eV and work of separation 1.60 J/m², with a bare work function of 4.21 eV for Ta₃AlC₂ and Sb–Al nearest across (its joined cell's furthest atom, of Al, moved 0.47 Å)"], "bonding": "shortest distance across 2.69 Å (Sb–Ta, the film's atom first); contacts within 1.17 times their covalent radii and 0.7 Å of both atoms' shortest: Sb–Ta 18.2 per nm² at 2.69–3.36 Å, Ta–Ta 5.1 per nm² at 2.87–3.52 Å", "structure": {"cell_A": [[-4.622, -8.005, 0.0], [9.244, -5.337, 0.0], [0.0, 0.0, 43.2]], "symbols": "Al Ta C Ta C Ta Al Ta C Ta C Ta Al Ta C Ta C Ta Al Ta C Ta C Ta Al Ta C Ta C Ta Al Ta C Ta C Ta Al Ta C Ta C Ta Al Ta C Ta C Ta Al Ta C Ta C Ta Al Ta C Ta C Ta Al Ta C Ta C Ta Al Ta C Ta C Ta Al Ta C Ta C Ta Al Ta C Ta C Ta Al Ta C Ta C Ta Al Ta C Ta C Ta Al Ta C Ta C Ta Al Ta C Ta C Ta Al Ta C Ta C Ta Al Ta C Ta C Ta Al Ta C Ta C Ta Al Ta C Ta C Ta Al Ta C Ta C Ta Al Ta C Ta C Ta Sb Sb Ta Ta Sb Sb Sb Sb Ta Ta Sb Sb Sb Sb Ta Ta Sb Sb Sb Sb Ta Ta Sb Sb Sb Sb Ta Ta Sb Sb Sb Sb Ta Ta Sb Sb Sb Sb Ta Ta Sb Sb Sb Sb Ta Ta Sb Sb Sb Sb Ta Ta Sb Sb", "substrate_atoms": 144, "positions_from_the_learned_potential_A": [[-1.54, -8.01, 6.54], [-1.54, -6.23, 8.74], [-0.0, -7.12, 9.98], [-1.54, -8.01, 11.29], [-1.54, -6.23, 12.6], [-0.0, -7.12, 13.87], [-1.54, -8.01, 16.08], [-0.0, -7.12, 18.29], [-1.55, -6.22, 19.54], [-1.57, -7.99, 20.81], [-0.03, -7.07, 22.08], [-1.51, -6.22, 23.48], [-3.08, -5.34, 6.54], [6.16, -8.89, 8.74], [-1.54, -4.45, 9.98], [-3.08, -5.34, 11.29], [6.16, -8.89, 12.6], [-1.54, -4.45, 13.87], [-3.08, -5.34, 16.08], [-1.54, -4.45, 18.29], [6.17, -8.9, 19.55], [-3.07, -5.34, 20.9], [-1.55, -4.44, 22.26], [6.11, -8.88, 23.51], [3.08, -10.68, 6.54], [3.08, -8.89, 8.74], [4.62, -9.78, 9.98], [3.08, -10.67, 11.29], [3.08, -8.89, 12.6], [4.62, -9.78, 13.87], [3.08, -10.67, 16.08], [4.62, -9.78, 18.29], [3.1, -8.9, 19.55], [3.13, -10.7, 20.86], [4.62, -9.79, 22.22], [3.06, -8.83, 23.39], [1.54, -8.01, 6.54], [1.54, -6.23, 8.74], [3.08, -7.12, 9.98], [1.54, -8.01, 11.29], [1.54, -6.23, 12.6], [3.08, -7.12, 13.87], [1.54, -8.01, 16.08], [3.08, -7.12, 18.29], [1.53, -6.21, 19.54], [1.57, -7.99, 20.81], [3.1, -7.09, 22.13], [1.5, -6.26, 23.34], [0.0, -5.34, 6.54], [-0.0, -3.56, 8.74], [1.54, -4.45, 9.98], [-0.0, -5.34, 11.29], [-0.0, -3.56, 12.6], [1.54, -4.45, 13.87], [-0.0, -5.34, 16.08], [1.54, -4.45, 18.29], [-0.02, -3.55, 19.53], [-0.03, -5.31, 20.85], [1.53, -4.46, 22.11], [0.05, -3.63, 23.48], [-1.54, -2.67, 6.54], [7.7, -6.23, 8.74], [-0.0, -1.78, 9.98], [-1.54, -2.67, 11.29], [7.7, -6.23, 12.6], [-0.0, -1.78, 13.87], [-1.54, -2.67, 16.08], [-0.0, -1.78, 18.29], [7.71, -6.24, 19.56], [-1.54, -2.68, 20.9], [-0.0, -1.8, 22.23], [7.73, -6.27, 23.46], [4.62, -8.01, 6.54], [4.62, -6.23, 8.74], [6.16, -7.12, 9.98], [4.62, -8.01, 11.29], [4.62, -6.23, 12.6], [6.16, -7.12, 13.87], [4.62, -8.01, 16.08], [6.16, -7.12, 18.29], [4.63, -6.24, 19.55], [4.65, -8.02, 20.86], [6.18, -7.12, 22.23], [4.62, -6.2, 23.35], [3.08, -5.34, 6.54], [3.08, -3.56, 8.74], [4.62, -4.45, 9.98], [3.08, -5.34, 11.29], [3.08, -3.56, 12.6], [4.62, -4.45, 13.87], [3.08, -5.34, 16.08], [4.62, -4.45, 18.29], [3.07, -3.55, 19.53], [3.09, -5.33, 20.83], [4.61, -4.44, 22.12], [3.06, -3.59, 23.37], [1.54, -2.67, 6.54], [1.54, -0.89, 8.74], [3.08, -1.78, 9.98], [1.54, -2.67, 11.29], [1.54, -0.89, 12.6], [-1.54, -9.78, 13.87], [1.54, -2.67, 16.08], [-1.54, -9.78, 18.29], [1.52, -0.89, 19.54], [1.51, -2.67, 20.84], [3.07, -1.8, 22.09], [-3.03, -8.91, 23.34], [0.0, -0.01, 6.54], [4.62, -11.56, 8.74], [-3.08, -7.12, 9.98], [0.0, 0.0, 11.29], [4.62, -11.56, 12.6], [-3.08, -7.12, 13.87], [0.0, 0.0, 16.08], [-3.08, -7.12, 18.29], [4.64, -11.57, 19.55], [9.23, -5.34, 20.88], [-3.08, -7.12, 22.19], [4.64, -11.56, 23.49], [6.16, -5.34, 6.54], [6.16, -3.56, 8.74], [7.7, -4.45, 9.98], [6.16, -5.34, 11.29], [6.16, -3.56, 12.6], [3.08, -12.45, 13.87], [6.16, -5.34, 16.08], [3.08, -12.45, 18.29], [1.56, -11.57, 19.55], [6.18, -5.35, 20.87], [7.72, -4.46, 22.23], [6.15, -3.58, 23.34], [4.62, -2.67, 6.54], [-0.0, -8.89, 8.74], [1.54, -9.78, 9.98], [4.62, -2.67, 11.29], [-0.0, -8.89, 12.6], [1.54, -9.78, 13.87], [4.62, -2.67, 16.08], [1.54, -9.78, 18.29], [0.0, -8.89, 19.53], [4.62, -2.69, 20.82], [1.58, -9.81, 22.12], [0.05, -8.85, 23.2], [3.72, -2.44, 36.66], [1.82, -5.74, 36.16], [4.34, -4.93, 35.15], [-1.91, -8.64, 34.6], [0.75, -7.58, 34.28], [3.39, -3.01, 33.24], [0.54, -4.39, 32.68], [-1.39, -7.72, 31.95], [1.18, -6.82, 31.33], [2.66, -4.26, 30.75], [2.18, -1.53, 30.19], [3.34, -6.67, 29.39], [0.6, -7.93, 28.56], [3.15, -3.53, 28.07], [1.1, -10.5, 27.6], [-0.6, -5.88, 26.48], [1.88, -4.85, 25.73], [-0.64, -10.07, 25.48], [0.64, -0.67, 36.66], [-1.26, -3.96, 36.16], [1.26, -3.15, 35.15], [4.25, -12.19, 34.6], [-2.33, -5.8, 34.28], [0.31, -1.24, 33.24], [6.7, -7.95, 32.68], [4.77, -11.28, 31.95], [-1.9, -5.05, 31.33], [-0.42, -2.46, 30.68], [8.33, -5.08, 30.13], [0.21, -4.87, 29.29], [-2.55, -6.26, 28.75], [0.1, -1.62, 27.93], [-1.86, -8.74, 27.59], [5.74, -9.92, 26.59], [-1.35, -2.97, 25.81], [-3.0, -7.27, 25.61], [6.8, -4.22, 36.66], [4.9, -7.52, 36.16], [7.43, -6.7, 35.15], [1.17, -10.42, 34.6], [3.83, -9.36, 34.28], [6.47, -4.79, 33.24], [3.62, -6.17, 32.68], [1.69, -9.5, 31.95], [4.26, -8.6, 31.33], [5.78, -6.03, 30.7], [5.28, -3.34, 30.19], [6.39, -8.47, 29.28], [3.57, -9.81, 28.81], [6.16, -5.29, 27.84], [4.17, -12.18, 27.51], [1.26, -7.92, 25.64], [4.41, -7.53, 25.8], [2.92, -10.54, 25.59]], "relaxed_positions_A": [[-1.54, -8.01, 6.54], [-1.54, -6.23, 8.74], [-0.0, -7.12, 9.98], [-1.54, -8.01, 11.29], [-1.54, -6.23, 12.6], [0.0, -7.12, 13.87], [-1.54, -8.01, 16.08], [0.0, -7.12, 18.29], [-1.55, -6.22, 19.55], [-1.55, -8.01, 20.84], [-0.03, -7.09, 22.12], [-1.51, -6.23, 23.44], [-3.08, -5.34, 6.54], [6.16, -8.89, 8.74], [-1.54, -4.45, 9.98], [-3.08, -5.34, 11.29], [6.16, -8.89, 12.6], [-1.54, -4.45, 13.87], [-3.08, -5.34, 16.08], [-1.54, -4.45, 18.29], [6.17, -8.9, 19.57], [-3.08, -5.33, 20.9], [-1.54, -4.44, 22.21], [6.15, -8.87, 23.5], [3.08, -10.68, 6.54], [3.08, -8.89, 8.74], [4.62, -9.78, 9.98], [3.08, -10.67, 11.29], [3.08, -8.89, 12.6], [4.62, -9.78, 13.87], [3.08, -10.67, 16.08], [4.62, -9.78, 18.29], [3.1, -8.9, 19.56], [3.1, -10.68, 20.88], [4.64, -9.79, 22.22], [3.09, -8.86, 23.44], [1.54, -8.01, 6.54], [1.54, -6.23, 8.74], [3.08, -7.12, 9.98], [1.54, -8.01, 11.29], [1.54, -6.23, 12.6], [3.08, -7.12, 13.87], [1.54, -8.01, 16.08], [3.08, -7.12, 18.29], [1.54, -6.22, 19.55], [1.56, -8.01, 20.86], [3.09, -7.1, 22.18], [1.49, -6.26, 23.41], [0.0, -5.34, 6.54], [-0.0, -3.56, 8.74], [1.54, -4.45, 9.98], [0.0, -5.34, 11.29], [0.0, -3.56, 12.6], [1.54, -4.45, 13.87], [0.0, -5.34, 16.08], [1.54, -4.45, 18.29], [-0.01, -3.55, 19.55], [-0.01, -5.33, 20.85], [1.53, -4.47, 22.15], [0.02, -3.58, 23.44], [-1.54, -2.67, 6.54], [7.7, -6.23, 8.74], [-0.0, -1.78, 9.98], [-1.54, -2.67, 11.29], [7.7, -6.23, 12.6], [0.0, -1.78, 13.87], [-1.54, -2.67, 16.08], [0.0, -1.78, 18.29], [7.7, -6.23, 19.57], [-1.55, -2.66, 20.91], [-0.0, -1.78, 22.22], [7.72, -6.25, 23.47], [4.62, -8.01, 6.54], [4.62, -6.23, 8.74], [6.16, -7.12, 9.98], [4.62, -8.01, 11.29], [4.62, -6.23, 12.6], [6.16, -7.12, 13.87], [4.62, -8.01, 16.08], [6.16, -7.12, 18.29], [4.63, -6.23, 19.56], [4.64, -8.01, 20.89], [6.18, -7.1, 22.22], [4.63, -6.21, 23.41], [3.08, -5.34, 6.54], [3.08, -3.56, 8.74], [4.62, -4.45, 9.98], [3.08, -5.34, 11.29], [3.08, -3.56, 12.6], [4.62, -4.45, 13.87], [3.08, -5.34, 16.08], [4.62, -4.45, 18.29], [3.07, -3.56, 19.55], [3.09, -5.34, 20.85], [4.62, -4.44, 22.16], [3.08, -3.59, 23.4], [1.54, -2.67, 6.54], [1.54, -0.89, 8.74], [3.08, -1.78, 9.98], [1.54, -2.67, 11.29], [1.54, -0.89, 12.6], [-1.54, -9.78, 13.87], [1.54, -2.67, 16.08], [-1.54, -9.78, 18.29], [1.52, -0.89, 19.55], [1.53, -2.67, 20.87], [3.07, -1.79, 22.13], [-3.05, -8.92, 23.42], [0.0, -0.01, 6.54], [4.62, -11.56, 8.74], [-3.08, -7.12, 9.98], [0.0, 0.0, 11.29], [4.62, -11.56, 12.6], [-3.08, -7.12, 13.87], [0.0, 0.0, 16.08], [-3.08, -7.12, 18.29], [4.63, -11.57, 19.57], [9.24, -5.35, 20.9], [-3.07, -7.13, 22.19], [4.64, -11.56, 23.47], [6.16, -5.34, 6.54], [6.16, -3.56, 8.74], [7.7, -4.45, 9.98], [6.16, -5.34, 11.29], [6.16, -3.56, 12.6], [3.08, -12.45, 13.87], [6.16, -5.34, 16.08], [3.08, -12.45, 18.29], [1.55, -11.57, 19.56], [6.17, -5.33, 20.9], [7.71, -4.45, 22.23], [6.15, -3.55, 23.42], [4.62, -2.67, 6.54], [-0.0, -8.89, 8.74], [1.54, -9.78, 9.98], [4.62, -2.67, 11.29], [0.0, -8.89, 12.6], [1.54, -9.78, 13.87], [4.62, -2.67, 16.08], [1.54, -9.78, 18.29], [0.0, -8.89, 19.54], [4.62, -2.68, 20.84], [1.56, -9.81, 22.16], [0.03, -8.86, 23.28], [3.81, -2.5, 36.79], [1.91, -5.79, 36.29], [4.43, -4.98, 35.27], [-1.82, -8.69, 34.72], [0.84, -7.64, 34.41], [3.48, -3.07, 33.37], [0.63, -4.45, 32.8], [-1.3, -7.78, 32.08], [1.27, -6.88, 31.45], [2.75, -4.31, 30.87], [2.27, -1.6, 30.26], [3.43, -6.73, 29.48], [0.65, -8.03, 28.66], [3.22, -3.61, 28.15], [1.18, -10.56, 27.65], [-0.47, -6.05, 26.68], [1.94, -4.9, 25.79], [-0.62, -10.16, 25.54], [0.72, -0.72, 36.79], [-1.17, -4.01, 36.29], [1.35, -3.2, 35.27], [4.34, -12.25, 34.72], [-2.24, -5.86, 34.41], [0.4, -1.29, 33.37], [6.79, -8.01, 32.8], [4.86, -11.34, 32.08], [-1.81, -5.1, 31.45], [-0.33, -2.52, 30.8], [8.41, -5.14, 30.23], [0.31, -4.96, 29.45], [-2.51, -6.33, 28.87], [0.14, -1.75, 27.98], [-1.84, -8.79, 27.63], [5.73, -9.91, 26.83], [-1.25, -3.26, 25.86], [-2.9, -7.17, 25.68], [6.89, -4.28, 36.79], [4.99, -7.57, 36.29], [7.51, -6.76, 35.27], [1.26, -10.47, 34.72], [3.92, -9.42, 34.41], [6.56, -4.85, 33.37], [3.71, -6.23, 32.8], [1.78, -9.56, 32.08], [4.35, -8.66, 31.45], [5.86, -6.09, 30.84], [5.37, -3.41, 30.27], [6.47, -8.54, 29.44], [3.63, -9.88, 28.89], [6.24, -5.39, 27.91], [4.26, -12.3, 27.61], [1.34, -8.09, 25.71], [4.58, -7.53, 25.83], [3.02, -10.63, 25.67]], "largest_force_eV_per_A": 0.066}, "notes_on_the_results": {"warnings": ["TaSb₂ has few states at its Fermi level, which its faces, strain or doping can therefore move, and it's calculated without spin–orbit coupling.", "The joined cell has rearranged, moving an atom of Ta in TaSb₂ by 1.8 Å, and another search could end elsewhere."]}, "run_times": ["structure search with the learned potential PET-MAD and D3 (198 atoms): 394 s on 16 vCPUs (AMD EPYC).", "r²SCAN+rVV10 relaxation of a slab in our DFT code, 5 runs (54 to 198 atoms): 83 to 1,086 s each on 16 vCPUs (AMD EPYC).", "r²SCAN+rVV10 single point of a slab in our DFT code, 2 runs (198 atoms): 348 to 586 s each on 60 vCPUs (AMD EPYC, Intel Xeon).", "r²SCAN+rVV10 single point of a slab in our DFT code, 3 runs (54 to 144 atoms): 112 to 297 s each on 16 vCPUs (AMD EPYC)."]}